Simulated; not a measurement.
{"formula": "Zn2V2O7", "space_group": "C2/c", "property": "lattice thermal conductivity", "of": {"temperature_K": 300}, "method": {"name": "the phonons' Boltzmann equation with three-phonon, four-phonon and isotope scattering, and wave-like tunnelling between branches, on forces from r²SCAN", "program": "The DFT code, phono3py 4.13 and FourPhonon 1.3, with our own scripts for the force constants", "known_error": "In our test of r²SCAN near 300 K on 7 crystals with such strongly damped phonons, it was typically a factor of 1.4 from the measured value, and mostly too low."}, "notes": ["The crystal is taken as perfectly ordered, and any mixing of its elements on one kind of site, as in a solid solution, would usually lower the conductivity, and greatly if their masses differ widely.", "The conductivity is a mean over directions, for the perfect lattice as it is at 0 K, whether or not that survives to this temperature.", "The force constants were fitted to the forces in 70 randomly displaced supercells, with Born charges found by perturbation theory with r²SCAN.", "The strongest bonds set the cubic forces' share, which says little of a loosely held atom.", "The carriers' medians are weighted by the heat that each mode carries, and that of the free path needn't be the product of the other two. These medians follow whichever modes still carry the heat, so more scattering can raise them.", "Branches are counted from the lowest at each wavevector.", "The phonons' mesh has 250 wavevectors, and a listed mode's share of the heat is that of all its equivalent wavevectors together. The modes nearest Γ also stand for the longer waves that the mesh misses, so their shares, and those of the lowest frequencies, depend on the mesh. The four-phonon rates are sampled at random, so the lifetime and share of a mode that is scattered mostly that way can be far off.", "Tunnelling between branches is in the conductivity, and is left out of the shares of the heat and of the medians. Tunnelling isn't calculated again for any figure in grains, with one isotope or without four-phonon scattering.", "The grains' walls are taken to scatter every phonon.", "Wavevectors q are in the reciprocal axes of the conventional cell.", "The remaining notes are on the crystal's structure and ground state.", "In our tests on thirteen oxides of pentavalent V, the gap in r²SCAN was from 13% narrower than the measured one to 30% wider, and more often wider."], "caution": "Some of these results are doubtful; see the notes after them.", "values": {"conductivity_W_per_m_K": 2.3, "conductivity_by_axis_W_per_m_K": {"a": 2.3, "b": 2.1, "c": 2.5}, "principal_conductivities_W_per_m_K": [2.1, 2.3, 2.6], "isotopically_pure_conductivity_W_per_m_K": 2.3, "conductivity_in_100_nm_grains_W_per_m_K": 1.9, "lattice_thermal_diffusivity_mm2_per_s": 0.98, "isochoric_heat_capacity_MJ_per_m3_K": 2.34, "heat_carriers": {"median_free_path_nm": 16, "median_speed_km_per_s": 2.5, "median_lifetime_ps": 5.9, "percent_of_heat_capacity_that_carries_half_the_heat": 0.58}, "frequency_below_which_heat_is_carried_cm-1": {"50%": 45, "90%": 255}, "percent_of_heat_by_frequency_cm-1": {"0 to 50": 54, "50 to 100": 18, "100 to 150": 10, "150 to 200": 4, "200 to 250": 3, "250 to 300": 3, "300 to 350": 2, "350 to 400": 1, "over 400": 5}, "percent_of_heat_by_branch": {"1": 30, "2": 26, "3": 10, "4": 2, "5": 2, "6": 2, "7 to 66": 29}, "modes_that_carry_the_most_heat": [{"branch": 1, "at": "q = (0, 0, 1/5)", "equivalent_wavevectors": 2, "frequency_cm-1": 20, "speed_km_per_s": 3.0, "lifetime_ps": 82, "percent_of_heat": 7.1}, {"branch": 1, "at": "q = (1/5, 0, 0)", "equivalent_wavevectors": 2, "frequency_cm-1": 24, "speed_km_per_s": 2.5, "lifetime_ps": 49, "percent_of_heat": 3.9}, {"branch": 2, "at": "q = (1/5, 0, 0)", "equivalent_wavevectors": 2, "frequency_cm-1": 24, "speed_km_per_s": 2.6, "lifetime_ps": 41, "percent_of_heat": 3.5}, {"branch": 2, "at": "q = (1/5, 1/5, −1/5)", "equivalent_wavevectors": 4, "frequency_cm-1": 38, "speed_km_per_s": 3.0, "lifetime_ps": 19, "percent_of_heat": 3.5}, {"branch": 1, "at": "q = (1/5, 0, −1/5)", "equivalent_wavevectors": 2, "frequency_cm-1": 25, "speed_km_per_s": 3.0, "lifetime_ps": 23, "percent_of_heat": 2.8}, {"branch": 2, "at": "q = (0, 0, 1/5)", "equivalent_wavevectors": 2, "frequency_cm-1": 24, "speed_km_per_s": 3.3, "lifetime_ps": 26, "percent_of_heat": 2.8}, {"branch": 2, "at": "q = (0, 1/5, 1/5)", "equivalent_wavevectors": 4, "frequency_cm-1": 32, "speed_km_per_s": 3.0, "lifetime_ps": 14, "percent_of_heat": 2.6}, {"branch": 1, "at": "q = (0, 1/5, 0)", "equivalent_wavevectors": 2, "frequency_cm-1": 19, "speed_km_per_s": 2.4, "lifetime_ps": 34, "percent_of_heat": 2.4}], "heat_capacity_weighted_anharmonic_linewidth_percent_of_frequency": 4.2, "cubic_forces_at_classical_thermal_displacements_percent_of_harmonic": 16, "four_phonon_percent_of_heat_carrying_phonons_scattering": 28, "tunnelling_percent_of_conductivity": 24}, "structure": {"cell": {"a": 7.47, "b": 8.262, "c": 10.1, "beta": 111.62}, "sites": [["Zn", "8f", 0.1773, 0.0744, 0.4791], ["V", "8f", 0.2436, 0.255, 0.7936], ["O", "4e", 0, 0.6879, 0.25], ["O", "8f", 0.1108, 0.096, 0.105], ["O", "8f", 0.2156, 0.2703, 0.3618], ["O", "8f", 0.2169, 0.4163, 0.1143]], "relaxed_in": "r²SCAN", "starting_structure": "a calculated one from the Materials Project"}, "ground_state": {"method": "r²SCAN", "program": "dft", "energy_above_hull_meV_per_atom": 0, "magnetic_order": "none"}, "notes_on_the_results": {"notes": ["The direction of the lowest principal value lies along b.", "The conductivity would be 41% higher without four-phonon scattering, and unchanged in the relaxation-time approximation.", "Our own correction for the longest sound waves, which phono3py's mesh samples poorly, gives 13% of the conductivity.", "At 300 K its phonons are strongly damped. Heat then also shifts their frequencies, which is left out, and can change the value by a third or more.", "A separate calculation of its harmonic spectrum, by frozen waves, found no imaginary mode at its own wavevectors."]}, "run_times": {"this_property": ["Drawing of randomly displaced supercells: 2 s on 4 vCPUs (AMD EPYC).", "r²SCAN single point, 60 runs: from 7 s (66 atoms, 6 k-points) to 31 s (110 atoms, 2×2×2 k-mesh) on 16 vCPUs (AMD EPYC), summing to 13 min.", "r²SCAN single point, 14 runs: from 14 s (110 atoms, 1 k-point) to 20 s (66 atoms, 4 k-points) on 4 vCPUs (AMD EPYC), summing to 4.1 min.", "r²SCAN DFPT permittivity and Born charges with their ground state (22 atoms, 48 k-points, 48-point k-mesh for the density and further k-points of its own for the field's response): 16 s on 16 vCPUs (AMD EPYC).", "phono3py and FourPhonon, phonon Boltzmann transport with three-phonon scattering and randomly sampled four-phonon processes, after a fit of force constants to given forces (22 atoms, 250 three-phonon q-points): 5.0 min on 16 vCPUs (Intel Xeon).", "Together these used 5.2 vCPU-hours."]}}